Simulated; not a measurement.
{"formula": "FePSe", "space_group": "P2_1/c", "property": "lattice thermal conductivity", "of": {"temperature_K": 300}, "method": {"name": "the phonons' Boltzmann equation with three-phonon, four-phonon and isotope scattering, and wave-like tunnelling between branches, on forces from r²SCAN", "program": "The DFT code, phono3py 4.13 and FourPhonon 1.3, with our own scripts for the force constants", "known_error": "In our test of r²SCAN near 300 K on 44 crystals that are bonded in three dimensions, it lay typically 13% above single crystals' measured values and 50% above polycrystals', and one in ten was off by a factor of 2."}, "notes": ["The crystal is taken as perfectly ordered, and any mixing of its elements on one kind of site, as in a solid solution, would usually lower the conductivity, and greatly if their masses differ widely.", "The conductivity is a mean over directions, for the perfect lattice as it is at 0 K, whether or not that survives to this temperature.", "The force constants were fitted to the forces in 118 randomly displaced supercells, with Born charges found by perturbation theory with r²SCAN.", "The strongest bonds set the cubic forces' share, which says little of a loosely held atom.", "The carriers' medians are weighted by the heat that each mode carries, and that of the free path needn't be the product of the other two. These medians follow whichever modes still carry the heat, so more scattering can raise them.", "Branches are counted from the lowest at each wavevector.", "The phonons' mesh has 729 wavevectors, and a listed mode's share of the heat is that of all its equivalent wavevectors together. The modes nearest Γ also stand for the longer waves that the mesh misses, so their shares, and those of the lowest frequencies, depend on the mesh.", "The grains' walls are taken to scatter every phonon. The values by axis within one grain have the bulk crystal's tunnelling.", "Wavevectors q are in the reciprocal axes of the conventional cell."], "caution": "The crystal's structure or ground state is in some doubt; see the notes after the results.", "values": {"conductivity_W_per_m_K": 30, "conductivity_by_axis_W_per_m_K": {"a": 28, "b": 32, "c": 33}, "principal_conductivities_W_per_m_K": [25, 32, 33], "isotopically_pure_conductivity_W_per_m_K": 33, "conductivity_in_100_nm_grains_W_per_m_K": 16, "conductivity_by_axis_within_one_100_nm_grain_W_per_m_K": {"a": 15, "b": 18, "c": 17}, "frequency_below_which_heat_is_carried_in_100_nm_grains_cm-1": {"50%": 133, "90%": 272}, "percent_of_heat_by_the_lowest_three_branches_in_100_nm_grains": 62, "lattice_thermal_diffusivity_mm2_per_s": 12, "isochoric_heat_capacity_MJ_per_m3_K": 2.47, "heat_carriers": {"median_free_path_nm": 89, "median_speed_km_per_s": 3.9, "median_lifetime_ps": 21, "percent_of_heat_capacity_that_carries_half_the_heat": 2.1}, "frequency_below_which_heat_is_carried_cm-1": {"50%": 107, "90%": 246}, "percent_of_heat_by_frequency_cm-1": {"0 to 50": 12, "50 to 100": 32, "100 to 150": 33, "150 to 200": 10, "200 to 250": 4, "250 to 300": 6, "over 300": 3}, "percent_of_heat_by_branch": {"1": 31, "2": 21, "3": 25, "4": 4, "5": 3, "6": 1, "7 to 36": 16}, "modes_that_carry_the_most_heat": [{"branch": 3, "at": "q = (1/9, 0, −1/9)", "equivalent_wavevectors": 2, "frequency_cm-1": 54, "speed_km_per_s": 6.8, "lifetime_ps": 82, "percent_of_heat": 1.6}, {"branch": 3, "at": "q = (0, 0, 1/9)", "equivalent_wavevectors": 2, "frequency_cm-1": 51, "speed_km_per_s": 7.3, "lifetime_ps": 56, "percent_of_heat": 1.2}, {"branch": 3, "at": "q = (1/9, 0, 0)", "equivalent_wavevectors": 2, "frequency_cm-1": 50, "speed_km_per_s": 7.0, "lifetime_ps": 60, "percent_of_heat": 1.2}, {"branch": 1, "at": "q = (0, 0, 1/9)", "equivalent_wavevectors": 2, "frequency_cm-1": 26, "speed_km_per_s": 4.0, "lifetime_ps": 180, "percent_of_heat": 1.2}, {"branch": 3, "at": "q = (0, 1/9, 1/9)", "equivalent_wavevectors": 4, "frequency_cm-1": 67, "speed_km_per_s": 7.0, "lifetime_ps": 36, "percent_of_heat": 1.2}, {"branch": 3, "at": "q = (1/9, 1/9, 0)", "equivalent_wavevectors": 4, "frequency_cm-1": 67, "speed_km_per_s": 6.8, "lifetime_ps": 37, "percent_of_heat": 1.2}, {"branch": 1, "at": "q = (1/9, 0, 0)", "equivalent_wavevectors": 2, "frequency_cm-1": 26, "speed_km_per_s": 3.9, "lifetime_ps": 180, "percent_of_heat": 1.1}, {"branch": 3, "at": "q = (1/9, 1/9, −1/9)", "equivalent_wavevectors": 4, "frequency_cm-1": 73, "speed_km_per_s": 7.0, "lifetime_ps": 32, "percent_of_heat": 1.1}], "heat_capacity_weighted_anharmonic_linewidth_percent_of_frequency": 0.2, "cubic_forces_at_classical_thermal_displacements_percent_of_harmonic": 11, "four_phonon_percent_of_heat_carrying_phonons_scattering": 3, "tunnelling_percent_of_conductivity": 0}, "structure": {"cell": {"a": 5.71, "b": 5.684, "c": 5.768, "beta": 112.29}, "sites": [["Fe", "4e", 0.2356, 0.0077, 0.2131], ["P", "4e", 0.3578, 0.1329, 0.6202], ["Se", "4e", 0.1619, 0.6273, 0.3163]], "relaxed_in": "r²SCAN", "starting_structure": "a calculated one from the Materials Project"}, "ground_state": {"method": "r²SCAN", "program": "dft", "energy_above_hull_meV_per_atom": 124, "magnetic_order": "none"}, "notes_on_the_results": {"notes": ["The direction of the lowest principal value lies 18° from the normal to b and c.", "The conductivity would be 4% higher without four-phonon scattering, and 2% lower in the relaxation-time approximation.", "Our own correction for the longest sound waves, which phono3py's mesh samples poorly, gives 9% of the conductivity.", "By the fitted force constants, the lowest optical mode at Γ is 143 cm⁻¹, with 73% of its kinetic energy on Se, 15% on Fe and 12% on P; and the lowest mode of the waves that double the cell, at q = (1/2, 0, 0), is 98 cm⁻¹, moving the atoms mostly along c, with 60% of its kinetic energy on Se, 27% on Fe and 13% on P.", "A separate calculation of its harmonic spectrum, by frozen waves, found no imaginary mode at its own wavevectors.", "The remaining notes are on the crystal's structure and ground state.", "Another structure of this formula, one from OQMD in space group P2_1/c too but with its atoms arranged differently, lies 121 meV per atom below the crystal.", "In the search of magnetic orders, one start lost its moments as it relaxed, and ended about 121 meV per atom below the ground state that is given, in another structure. So the crystal has a lower form.", "In r²SCAN, a gap as narrow as this crystal's is often half the real one, or less."]}, "run_times": {"this_property": ["Drawing of randomly displaced supercells: 1 s on 4 vCPUs (Intel Xeon).", "r²SCAN single point, 122 runs: from 17 s (36 atoms, 30 k-points) to 2.3 min (60 atoms, 30 k-points) on 16 vCPUs, summing to 83 min.", "r²SCAN DFPT permittivity and Born charges with their ground state (12 atoms, 252 k-points, further k-points of its own for the field's response): 55 s on 16 vCPUs (AMD EPYC).", "phono3py and FourPhonon, phonon Boltzmann transport with three-phonon scattering and randomly sampled four-phonon processes, after a fit of force constants to given forces (12 atoms, 729 three-phonon q-points): 7.1 min on 16 vCPUs (AMD EPYC).", "Together these used 24 vCPU-hours."]}}